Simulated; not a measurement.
{"formula": "TlAgS3", "space_group": "Pnma", "property": "Bader charges", "method": {"name": "r²SCAN+rVV10, with Bader's analysis of the density", "program": "our DFT code", "known_error": "In our tests on over 100 crystals, our DFT code's and VASP's mean charges of an element differed by 0.01 e in the median, and by about 0.3 e at most, in perchlorates, where our DFT code's match a calculation with all the electrons."}, "notes": ["Sites are numbered by element in the order of the structure's list, and are given only where an element's atoms differ by 0.05 e or more.", "A Bader charge is not an oxidation state: in a salt it's usually smaller, and in an alloy it also counts how the atoms share the space.", "Our own script averages the atoms' charges, and gives any maximum of the density on a bond between two like atoms of a non-metal or metalloid to those atoms.", "The values leave out spin–orbit coupling.", "The remaining notes are on the crystal's structure and ground state.", "r²SCAN+rVV10 puts Cu's and Ag's filled d levels too high, so such a compound's gap is typically 0.6 to 1.1 eV too narrow, and can close."], "caution": "The crystal's structure or ground state is in some doubt; see the notes after the results.", "values": {"mean_charges_e": {"Tl": 0.63, "Ag": 0.34, "S": -0.32}, "charges_of_unlike_sites_e": {"S1": -0.09, "S2": -0.44}, "mean_basin_volumes_Å3": {"Tl": 27.3, "Ag": 22.1, "S": 23.1}}, "structure": {"cell": {"a": 9.227, "b": 7.386, "c": 6.975}, "sites": [["Tl", "4c", 0.0913, 0.25, 0.3719], ["Ag", "4a", 0, 0, 0], ["S", "4c", 0.2995, 0.25, 0.7929], ["S", "8d", 0.1709, 0.0238, 0.742]], "relaxed_in": "r²SCAN+rVV10", "starting_structure": "a calculated one from the Alexandria database"}, "ground_state": {"method": "r²SCAN+rVV10", "program": "our DFT code", "energy_above_hull_meV_per_atom": 66, "magnetic_order": "none"}, "notes_on_the_results": {"notes": ["The remaining notes are on the crystal's structure and ground state.", "The crystal's relaxation moved far from the starting structure."]}, "run_times": {"this_property": ["Our DFT code, r²SCAN+rVV10 single point with Bader charges (20 atoms, 96 k-points): 23 s on 16 vCPUs (Intel Xeon)."]}}